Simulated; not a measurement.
{"title": "Selective deposition: Hf(NMe₂)₄ [tetrakis(dimethylamido)hafnium] on a layer of the inhibitor SiMe₃(NMe₂) [(dimethylamino)trimethylsilane] on methylated amorphous SiO₂ (a model of SiOCH), with 2.8 Si–CH₃ and 1.4 OH per nm²", "layer": {"each_molecule_binds_by": "SiMe₃(NMe₂) + H* → SiC₃H₉* + C₂H₇N", "molecules_in_the_full_cell": 1, "molecules_per_nm2": 0.7, "note": "The layer is taken as given here, whether or not it would form and last at a process's temperature."}, "notation": "A star marks what is bound to the surface, and an inhibitor's group is written as its formula in square brackets.", "series": [{"series": "Selective deposition: Hf(NMe₂)₄ [tetrakis(dimethylamido)hafnium] on a layer of SiMe₃(NMe₂) [(dimethylamino)trimethylsilane] on each surface", "what_changes": "the surface"}, {"series": "Selective deposition: each precursor on a layer of SiMe₃(NMe₂) [(dimethylamino)trimethylsilane] on methylated amorphous SiO₂ (a model of SiOCH), with 2.8 Si–CH₃ and 1.4 OH per nm²", "what_changes": "the precursor"}, {"series": "Selective deposition: Hf(NMe₂)₄ [tetrakis(dimethylamido)hafnium] on a layer of each inhibitor on methylated amorphous SiO₂ (a model of SiOCH), with 2.8 Si–CH₃ and 1.4 OH per nm²", "what_changes": "the inhibitor"}], "method": {"slab": "The slab was cut from a glass that the learned potential PET-MAD-S 1.6 quenched from the melt, and that r²SCAN+rVV10 relaxed to zero stress. Its lower part is held, and the cut bonds there are capped with H or OH. That potential chose which silanols to condense, and CH₃ then took the place of four of the six OH that were left. One OH lies in the open, and the other is sheltered, on a Si that also bears a CH₃. r²SCAN+rVV10 relaxed that, and found none of a learned potential's annealed forms lower. Learned potentials proposed the layer's packing. For this record DFT relaxed all but the 34 held atoms of the slab's 121 (Si₃₀C₇H₂₈O₅₆), in a periodic cell of 12.05 by 12.04 Å at 91° (1.45 nm²) that is 30 Å high.", "dft": "Plane-wave PAW DFT, with a cutoff of 540 eV (around which the plane waves fade out), the Γ point alone, Gaussian smearing of 0.01 eV and a dipole correction. Each gas is one molecule in a box, at the same cutoff. Structures were converged on r²SCAN+rVV10's own forces, to 0.05 eV/Å, or at worst 0.1, unless a doubt says otherwise, by our optimiser, in which a learned potential only chooses the next point. Each energy is then a single point with a search for lower electronic states, magnetic ones included. The values in HSE06-D3(BJ), optB88-vdW, rev-vdW-DF2 and ωB97M-V are such single points on r²SCAN+rVV10's structures, and not those methods' own minima or saddles.", "search": "The structures were proposed by the potential PET-MAD (PET-MAD-S 1.6, learned from r²SCAN without spin), with D3(BJ) added. For binding, the whole precursor was dropped on the layer from up to 32 starts, and the lowest were briefly annealed with the layer. A reaction's own start counts as bound too, unless the potential's way in to it has a hump that would hinder it. A lower start behind such a hump is noted, or listed as a reaction if it binds by over 1.8 eV. Each search's energies count from the lowest, in DFT, of a few forms of the layer alone, among them any lower one that it had itself made. These reactions were searched, unless a note says otherwise: the sort that is fastest on the clean face and up to two others, at the roomiest places that the layer leaves, and the likeliest of a few sorts of attack on the inhibitor. For each, the precursor was lowered into the layer from up to 32 starts, held with its bonds half made, and annealed. The lowest structures were climbed to saddles, or scanned along those bonds. Where the top was low, the precursor was also drawn back out by stages, to look for a higher point on its way in. DFT then converged the best path's top and its products, but didn't follow the path between them. A saddle has a negative curvature in DFT along the reacting bonds, and may have soft unstable motions besides. Where none was reached, the top is a structure that springs held, without the springs' energy, which can lie above or below the true saddle. Where the way in has a top too, the values are for the one whose free energy at 500 K is estimated to be higher, and each rate takes whichever is higher by its own method and temperature. A second learned potential also annealed some of the best structures, and its structure is used where DFT found that clearly lower. A lower pose or path, or another reaction altogether, may exist.", "states": "All of these are r²SCAN+rVV10's, unless a key names another method. An atom's number is its place in the cell, and a bonded neighbour is any atom within about 1.3 times the sum of the covalent radii, which at a saddle can be a mere contact. Energies count from the surface before the step, with any arriving gas far away. A slab's gap and edges are those of the whole thin slab at its k-points, surface states and underside included, so they aren't the material's own. The dipole is the whole cell's, and is positive where its positive end is on top. The room above a site is the mean distance to the inhibitors' nearest heavy atom from points 1.5, 3 and 4.5 Å above it, each counted up to 6 Å. Positions are those of the precursor and the atoms that hold it, with the vacuum along +z.", "rates": "Rates are by transition-state theory, from each named method's energies on r²SCAN+rVV10's structures, with a value for each temperature. The spread is the range of the methods' logarithms. rev-vdW-DF2 and optB88-vdW are close kin, so their agreement shows little. Gases are ideal, with their translation, rigid rotation, symmetry number and spin. Estimated vibrations come from a rule of ours, which turns a gas's rigid motions into soft vibrations and is fitted to calculated ones, so their prefactors are only typical ones. On 919 calculated states, most of them outside that fit, it misses the free energy's thermal part by 12% on average (about 13-fold in a rate at 280 °C), and by far more with bulky ligands, so it's shifted to match a like calculated state where there is one. For a bulky precursor that is bonded or reacting on an insulator's layer, that shift instead comes from fits of ours to how tightly its structure is held, made on about 4,000 calculated states. With each face left out in turn, they miss those states' thermal part by 5% on average (about threefold in a rate at 250 °C). They're less sure in the most crowded states, and at a top that is no saddle. Every site is taken to cover 0.2 nm², to match the calculated one, to ignore its neighbours and to trap each molecule that strikes it while it's empty. Desorption follows from that by detailed balance. “At once” marks a constant over kT/h, about 10¹³ s⁻¹, where this theory fails and no spread is given. A reaction's rate is how fast an unreacted site is converted for good, if that were its only reaction. A product can fall back until its by-product leaves, or until a further step uses it up, which is assumed to take a second. Only the time that a site spends unreacted is counted, so a rate can exceed that step's. The rate includes the wait for a molecule, so it can't exceed the collisions, and methods that all reach that limit may still differ on the barrier. Tunnelling, other conformers and a weakly bound molecule's free gliding are left out, so the spread isn't the whole error. These are single steps on an ideal face, and not rates of growth."}, "known_errors": ["This method's transition states missed our check against measurements: r²SCAN+rVV10 put 18 of 19, mostly of small molecules on silicon and metals, lower against the gas than experiments do, and was off by 0.38 eV on average (76% of their mean size, or 3.7 decades in a rate at 250 °C), and rev-vdW-DF2 by 0.30 eV (59%). A second check judged r²SCAN+rVV10's mean errors by pass marks that we fixed beforehand. Its measurements are mostly of small molecules, and its desorptions mostly of weakly bound ones, near 200 K. The 55 free-energy barriers to desorption from metals were 22% off, mostly too high, which passes, but is no better than guessing one value for all (rev-vdW-DF2 was 30% off, mostly too low, and misses). Without Au and Ag r²SCAN+rVV10's error is 32%, which would miss. The 31 on bare oxides and graphite were 18% off, which passes (rev-vdW-DF2 was 29% off, and misses). The 20 prefactors of desorption were 1.5 decades off, mostly too high, which only just passes, but is no better than guessing one value for all. The 16 free-energy barriers to a first reaction on metals were 26% off, mostly too low, which misses (rev-vdW-DF2 was 26% off, mostly too low, and misses). The 14 free-energy barriers to a layer's decomposition on metals were 51% off, mostly too high, which misses, and is no better than guessing one value for all (rev-vdW-DF2 was 50% off, and misses). The worst was four times too high, in a perfect layer that left its fragments no free site, and 3 more layers gave no value. The 10 chances that a precursor reacts at a collision were 4.2 decades off, too high in 8, which misses, and is no better than guessing one value for all (rev-vdW-DF2 was 4.0 decades off, too high in 8, and misses). About half of those references are our estimates from the dose that saturates a face, whereas the calculation is for its best site. The 12 chances that H₂ or CH₄ reacts at a collision with a metal were 1.6 decades off, too high in 12, which passes (rev-vdW-DF2 was 1.0 decades off, too high in 10, and passes). The 43 full layers' densities were 27% off, which misses. On metals the outcome was right for 42 of 43 molecules that react on heating, and 18 of 27 that leave whole, which misses. Another 5 of its slowest cases hadn't ended. No rate was checked for a precursor of Mo, Ru or Hf, on a native oxide, or for any precursor on a layer.", "The layer is one packing in a small periodic cell, on an ideal slab, and a missing molecule repeats in every cell. A real layer has a range of gaps, and boundaries and dirt, and can spread aside to make room. A co-reactant can also change it, as by hydrolysing a silane's remaining ligands. So these numbers don't say whether a real film grows. No barrier in a layer has been checked against a measurement.", "Forty cases on layers were searched again, from another seed and with twice the effort. In r²SCAN+rVV10, 76 bound states moved by 0.06 eV on average (5% of the binding), and three were lower by 0.2 to 0.9 eV. 126 reactions' tops moved by 0.15 eV (13% of their mean distance from the gas's level): 12 were lower by 0.2 to 1.3 eV, and 14 higher by 0.2 to 1.0. So the fastest rate at 250 °C moved over a hundredfold on 17 of 75 faces. Both searches share their potentials and their rules for sites, and can miss the same path.", "Outside the rates, energies are electronic ones, extrapolated to no smearing, with no zero-point, thermal or entropy terms and no spin–orbit coupling. They hold for this slab and coverage, and the slab's size wasn't varied for this case.", "These are calculated steps on ideal slabs, and no forecast of whether or where a film grows, even where the methods agree. A rule that we built on such steps called 22 of 50 published cases of selective deposition rightly (44%), where always saying “no selectivity” gets 25.", "The SiOCH slab may not be in its lowest form. "], "doubts": ["This is one patch of 1.5 nm² of one glass, whose sites differ from each other and from other patches'. It has strained small rings, and hollows about 5 Å deep. Its methyls are all on top, where a real low-k film also has them inside, and often pores."], "on_the_full_layer": {"the_layer_alone": {"room_above_the_roomiest_site_Å": 6.0, "gap_eV": {"r²SCAN+rVV10": 5.81, "HSE06-D3(BJ)": 6.68}, "band_edges_from_the_vacuum_eV": {"r²SCAN+rVV10": {"highest_filled": -7.05, "lowest_empty": -1.24}, "HSE06-D3(BJ)": {"highest_filled": -7.72, "lowest_empty": -1.04}}, "dipole_e_Å": 0.0}, "binding": {"value": {"quantity": "adsorption energy of the whole precursor, which is negative where it binds", "eV": {"r²SCAN+rVV10": -0.86, "HSE06-D3(BJ)": -0.96, "optB88-vdW": -1.16, "rev-vdW-DF2": -0.77, "ωB97M-V": -0.96}, "agreement": "The slab's 5 methods with dispersion agree on the sign, and span 0.39 eV, or 45% of r²SCAN+rVV10's value."}, "held_by": "no bond or hydrogen bond, going by distances", "shortest_distances_Å": {"its H to the face's H": 2.27}, "height_of_its_Hf_above_the_undisturbed_layer's_highest_heavy_atom_Å": 0.1, "bader_charge_of_the_bound_molecule_e": 0.02}, "reactions": [{"sort": "exchange of its NMe₂ with the face's O–H", "equation": "O–H* + Hf(NMe₂)₄ → O–Hf(NMe₂)₃* + HNMe₂"}, {"sort": "an attack across the Si–O bond that anchors the inhibitor", "equation": "O–[C₃H₉Si]* + Hf(NMe₂)₄ → O–Hf(NMe₂)₃* + [C₃H₉Si]NMe₂", "outcome": "DFT converged a saddle. On the way in between the inhibitors, the potential found no hump that lay above both its own top of the reaction and a level 1.1 eV under the gas.", "doubts": ["Some of these results are doubtful; see the notes after them."], "values": [{"quantity": "energy of the saddle, from the layer and the gas apart", "eV": {"r²SCAN+rVV10": 0.51, "HSE06-D3(BJ)": 0.65, "optB88-vdW": 0.39, "rev-vdW-DF2": 0.75, "ωB97M-V": 0.34}, "agreement": "The slab's 5 methods with dispersion agree on the sign, and span 0.41 eV, or 80% of r²SCAN+rVV10's value."}, {"quantity": "barrier, from the bound precursor to the saddle", "eV": {"r²SCAN+rVV10": 1.37, "HSE06-D3(BJ)": 1.61, "optB88-vdW": 1.55, "rev-vdW-DF2": 1.52, "ωB97M-V": 1.3}, "agreement": "The slab's 5 methods with dispersion span 0.31 eV, or 23% of r²SCAN+rVV10's value."}, {"quantity": "reaction energy with all the products on the surface, from the layer and the gas apart", "eV": {"r²SCAN+rVV10": -0.84, "HSE06-D3(BJ)": -0.77, "optB88-vdW": -0.99, "rev-vdW-DF2": -0.6, "ωB97M-V": -1.05}, "agreement": "The slab's 5 methods with dispersion agree on the sign, and span 0.45 eV, or 54% of r²SCAN+rVV10's value."}, {"quantity": "reaction energy with its last product in the gas, from the layer and the gas apart", "eV": {"r²SCAN+rVV10": -0.58, "HSE06-D3(BJ)": -0.64, "optB88-vdW": -0.66, "rev-vdW-DF2": -0.56, "ωB97M-V": -0.64}, "agreement": "The slab's 5 methods with dispersion agree on the sign, and span 0.10 eV, or 17% of r²SCAN+rVV10's value."}], "states": [{"state": "the reaction's top", "energy_eV": 0.51, "lengths_Å": {"Si109–N124": 2.39, "Hf122–O106": 2.71, "Si109–O106": 1.75, "Hf122–N124": 2.14}, "height_of_its_Hf_above_the_undisturbed_layer's_highest_heavy_atom_Å": 0.1, "bonded_neighbours_Å": {"O106": "Si71 1.64, Si109 1.75, Hf122 2.71", "Si109": "O106 1.75, C110 1.86, C118 1.88, C114 1.90", "Hf122": "N151 2.03, N142 2.04, N133 2.06, N124 2.14, O106 2.71, C123 2.87", "N124": "C125 1.46, C123 1.46, Hf122 2.14"}, "bader_charges_e": {"O106": -1.68, "Si109": 3.01, "Hf122": 2.42, "N124": -1.26}, "gap_eV": {"r²SCAN+rVV10": 3.51, "HSE06-D3(BJ)": 4.32}, "dipole_e_Å": 0.03}, {"state": "the products on the surface", "energy_eV": -0.84, "lengths_Å": {"Si109–N124": 1.82, "Hf122–O106": 2.11, "Si109–O106": 3.6, "Hf122–N124": 2.44}, "height_of_its_Hf_above_the_undisturbed_layer's_highest_heavy_atom_Å": -0.3, "bonded_neighbours_Å": {"O106": "Si71 1.59, Hf122 2.11", "Si109": "N124 1.82, C114 1.86, C118 1.86, C110 1.87", "Hf122": "N142 2.02, N133 2.05, N151 2.11, N124 2.44, O106 2.11", "N124": "C123 1.48, C125 1.49, Si109 1.82, Hf122 2.44"}, "bader_charges_e": {"O106": -1.57, "Si109": 2.98, "Hf122": 2.49, "N124": -1.48}, "gap_eV": {"r²SCAN+rVV10": 3.27, "HSE06-D3(BJ)": 4.06}, "dipole_e_Å": 0.04}, {"state": "the surface without what leaves", "energy_eV": -0.58, "lengths_Å": {"Hf122–O106": 1.99}, "height_of_its_Hf_above_the_undisturbed_layer's_highest_heavy_atom_Å": -1.0, "bonded_neighbours_Å": {"O106": "Si71 1.59, Hf122 1.99", "Hf122": "O106 1.99, N142 2.01, N151 2.02, N133 2.02"}, "bader_charges_e": {"O106": -1.55, "Hf122": 2.46}, "gap_eV": {"r²SCAN+rVV10": 3.63, "HSE06-D3(BJ)": 4.45}, "dipole_e_Å": 0.07}], "notes_on_the_results": {"doubts": ["Its saddle wasn't followed down to the reactants and the products."]}}], "rates": {"celsius": [150, 250, 350], "gas_pressure_Pa": 10, "log10_collisions_with_a_site_per_second": [4.1, 4.1, 4.0], "the_whole_molecule": {"vibrations": "estimated", "entropy_of_adsorption_J_per_mol_K_at_250_C_and_1_bar": -215, "desorption": {"log10_prefactor_per_second_at_250_C": 19.1, "arrhenius_activation_energy_eV_at_250_C": {"r²SCAN+rVV10": 0.75, "rev-vdW-DF2": 0.66, "optB88-vdW": 1.05, "HSE06-D3(BJ)": 0.84, "ωB97M-V": 0.85}, "log10_rate_constant_per_second": {"r²SCAN+rVV10": [10.2, 11.9, 13.0], "rev-vdW-DF2": [11.3, 12.8, "at once"], "optB88-vdW": [6.6, 9.0, 10.6], "HSE06-D3(BJ)": [9.0, 11.0, 12.2], "ωB97M-V": [9.0, 11.0, 12.2], "spread": [4.7, 3.8, null]}}, "log10_share_of_sites_taken_if_it_did_not_react": {"r²SCAN+rVV10": [-6.1, -7.8, -9.0], "rev-vdW-DF2": [-7.1, -8.7, -9.7], "optB88-vdW": [-2.5, -4.9, -6.6], "HSE06-D3(BJ)": [-4.9, -6.9, -8.2], "ωB97M-V": [-4.9, -6.9, -8.2], "spread": [4.6, 3.8, 3.1]}}, "reactions": [{"equation": "O–H* + Hf(NMe₂)₄ → O–Hf(NMe₂)₃* + HNMe₂"}, {"equation": "O–[C₃H₉Si]* + Hf(NMe₂)₄ → O–Hf(NMe₂)₃* + [C₃H₉Si]NMe₂, where the inhibitor's group is in square brackets", "vibrations": "estimated", "over_its_transition_state_from_the_bound_molecule": {"log10_prefactor_per_second_at_250_C": 9.4, "log10_rate_constant_per_second": {"r²SCAN+rVV10": [-7.3, -4.1, -2.0], "rev-vdW-DF2": [-9.2, -5.6, -3.2], "optB88-vdW": [-9.4, -5.9, -3.4], "HSE06-D3(BJ)": [-10.2, -6.5, -3.9], "ωB97M-V": [-6.5, -3.5, -1.4], "spread": [3.7, 3.0, 2.5]}}, "log10_rate_per_site_per_second_if_it_were_the_only_reaction": {"r²SCAN+rVV10": [-13.4, -12.0, -11.0], "rev-vdW-DF2": [-16.3, -14.3, -12.9], "optB88-vdW": [-11.9, -10.8, -10.0], "HSE06-D3(BJ)": [-15.1, -13.3, -12.1], "ωB97M-V": [-11.3, -10.3, -9.6], "spread": [5.0, 4.0, 3.3]}}]}}, "run_times": ["annealing of the layer with the learned potential PET-MAD and D3(BJ) (121 atoms): 353 s on 16 vCPUs (AMD EPYC).", "search for the precursor's poses on the layer with the learned potential PET-MAD and D3(BJ) (158 atoms): 1,344 s on 16 vCPUs (AMD EPYC).", "search for the precursor's reaction in the layer with the learned potential PET-MAD and D3(BJ), 2 runs (158 atoms): 3,650 to 3,912 s each on 16 vCPUs (AMD EPYC).", "r²SCAN+rVV10 relaxation of a molecule in the DFT code, with the learned potential PET-MAD choosing the steps (37 atoms): 101 s on 16 vCPUs (AMD EPYC).", "r²SCAN+rVV10 single point of a molecule in the DFT code, with a search for lower electronic states (37 atoms): 54 s on 16 vCPUs (AMD EPYC).", "r²SCAN+rVV10 relaxation, with the learned potential PET-MAD choosing the steps, 10 runs (121 to 158 atoms): 27 to 162 s each on 16 vCPUs (AMD EPYC, Intel Xeon).", "anneals by molecular dynamics, and relaxations with a learned potential, and not DFT, 2 runs (158 atoms): 147 to 154 s each on one shared H100.", "r²SCAN+rVV10 single point, with a search for lower electronic states, 8 runs (121 to 158 atoms): 78 to 192 s each on 16 vCPUs (AMD EPYC).", "r²SCAN+rVV10 held relaxation, with the learned potential PET-MAD choosing the steps (158 atoms): 108 s on 16 vCPUs (Intel Xeon).", "r²SCAN+rVV10 relaxation of a molecule in the DFT code, with the learned potential PET-MAD choosing the steps, 2 runs (10 to 22 atoms): 20 to 92 s each on 8 vCPUs (AMD EPYC).", "r²SCAN+rVV10 single point of a molecule in the DFT code, with a search for lower electronic states, 2 runs (10 to 22 atoms): 21 to 69 s each on 8 vCPUs (AMD EPYC).", "r²SCAN+rVV10 search for a saddle in the DFT code, with the learned potential PET-MAD choosing the steps (158 atoms): 814 s on 16 vCPUs (Intel Xeon).", "rev-vdW-DF2 single point, with a search for lower electronic states (121 atoms): 50 s on 16 vCPUs (AMD EPYC).", "optB88-vdW single point, with a search for lower electronic states (121 atoms): 70 s on 16 vCPUs (AMD EPYC).", "HSE06-D3(BJ) single point, with a search for lower electronic states (121 atoms): 13 s on one H200.", "ωB97M-V single point, with a search for lower electronic states (121 atoms): 31 s on one H200.", "rev-vdW-DF2 single point of a molecule in the DFT code, with a search for lower electronic states (37 atoms): 31 s on 16 vCPUs (AMD EPYC).", "optB88-vdW single point of a molecule in the DFT code, with a search for lower electronic states (37 atoms): 23 s on 16 vCPUs (AMD EPYC).", "HSE06-D3(BJ) single point of a molecule in the DFT code, with a search for lower electronic states, 2 runs (22 to 37 atoms): 12 to 22 s each on one H200.", "ωB97M-V single point of a molecule in the DFT code, with a search for lower electronic states, 2 runs (22 to 37 atoms): 22 to 55 s each on one H200.", "rev-vdW-DF2 single point of a molecule in the DFT code, with a search for lower electronic states, 2 runs (10 to 22 atoms): 14 to 33 s each on 8 vCPUs (AMD EPYC).", "optB88-vdW single point of a molecule in the DFT code, with a search for lower electronic states, 2 runs (10 to 22 atoms): 15 to 35 s each on 8 vCPUs (AMD EPYC).", "HSE06-D3(BJ) single point of a molecule in the DFT code, with a search for lower electronic states (10 atoms): 18 s on 8 vCPUs (AMD EPYC).", "ωB97M-V single point of a molecule in the DFT code, with a search for lower electronic states (10 atoms): 42 s on 8 vCPUs (AMD EPYC).", "rev-vdW-DF2 single points on 7 structures in the DFT code, with a search for lower electronic states (158 atoms): 779 s on 16 vCPUs (Intel Xeon).", "optB88-vdW single points on 7 structures in the DFT code, with a search for lower electronic states (158 atoms): 626 s on 16 vCPUs (AMD EPYC).", "HSE06-D3(BJ) single points on 7 structures in the DFT code, with a search for lower electronic states (158 atoms): 121 s on one H200.", "ωB97M-V single points on 7 structures in the DFT code, with a search for lower electronic states (158 atoms): 221 s on one H200."]}